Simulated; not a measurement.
{"formula": "HfNb", "space_group": "P2_1/m", "property": "plasma frequency and Fermi velocity", "method": {"name": "r²SCAN", "program": "The DFT code and BoltzTraP2 26.3.1", "known_error": "In our tests on 28 metals, its plasma frequencies missed the measured ones by 13% in the median and were mostly too high, most of all in the magnets Fe and FeSn, at 1.7 and 2.6 times the measured."}, "notes": ["BoltzTraP2 interpolated the bands from 5364 irreducible k-points. The sums over the Fermi surface are at 300 K, without spin–orbit coupling. The plasma frequency is Drude's, unscreened. All electrons are taken to have one mean free path λ, which isn't calculated. Correlations that make electrons heavier are left out."], "values": {"plasma_frequency_eV": 4.83, "rms_fermi_velocity_1e5_m_per_s": 3.7, "resistivity_times_mean_free_path_1e-16_ohm_m2": 8.41, "lowest_plasma_frequency_eV": 4.32, "highest_plasma_frequency_eV": 5.4, "resistivity_times_mean_free_path_along_best_axis_1e-16_ohm_m2": 6.55, "resistivity_times_mean_free_path_along_worst_axis_1e-16_ohm_m2": 10.5}, "structure": {"cell": {"a": 3.025, "b": 4.684, "c": 5.799, "beta": 102.59}, "sites": [["Hf", "2e", 0.1632, 0.25, 0.3626], ["Nb", "2e", 0.5738, 0.25, 0.8863]], "relaxed_in": "r²SCAN", "starting_structure": "a calculated one from the Alexandria database"}, "ground_state": {"method": "r²SCAN", "program": "dft", "energy_above_hull_meV_per_atom": 72, "magnetic_order": "none"}, "notes_on_the_results": {"notes": ["The plasma frequency is 5.40 eV normal to the bc plane, 4.72 along b and 4.32 along c, with a root mean square of 4.83. On their own k-mesh, these sums have 1.31 states per eV and atom at the Fermi level.", "The resistivity times λ is 6.55 × 10⁻¹⁶ Ω m² at 2° from the normal to the bc plane, 9.22 along b and 10.5 at 2° from c, with a harmonic mean of 8.41.", "The remaining notes are on the crystal's structure and ground state.", "Another structure of this formula, one from Alexandria in space group Imma, lies 22 meV per atom below the crystal."]}, "run_times": {"this_property": ["r²SCAN single point with band energies, 4 runs (4 atoms, 588 k-points): from 25 s (bands at 266 k-points) to 32 s (bands at 320 k-points) on 4 vCPUs (Intel Xeon), summing to 1.9 min.", "r²SCAN single point with band energies, 4 runs (4 atoms, 588 k-points): from 9 s (bands at 712 k-points) to 24 s (bands at 2,682 k-points) on 16 vCPUs (Intel Xeon), summing to 63 s.", "BoltzTraP2, band interpolation and Boltzmann transport, 3 runs (4 atoms, 6 bands): from 6 s (712 irreducible k-points) to 19 s (1,865 irreducible k-points) on 4 vCPUs (Intel Xeon), summing to 32 s.", "BoltzTraP2, band interpolation and Boltzmann transport (4 atoms, 6 bands, 5,364 irreducible k-points): 66 s on 32 vCPUs (Intel Xeon).", "Together these used 62 vCPU-minutes."]}}